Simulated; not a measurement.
{"formula": "ScZrV2O6", "space_group": "P1", "property": "orbital make-up of the electronic states", "method": {"name": "r²SCAN+U (U = 1 eV on V), with Löwdin's projections of the states", "program": "our DFT code", "known_error": "In our tests on eleven compounds of Cr to Ni, VASP's U, which acts on other orbitals than our DFT code's, gave the d states 1 to 9 points more of the valence edge, in one made the lowest empty state another band's, and moved the d states' centre up by up to 0.4 eV and the anion's p down by up to 0.6 in the five where those were compared, while another choice of orbitals often changes a share by 10 to 60% of itself."}, "notes": ["Our DFT code projects the states on free atoms' orbitals, made orthogonal by Löwdin's method, and our own script averages over energy, so counts and shares are approximate.", "A shell's centre is the mean energy of the middle 80% of its filled states, over all its element's atoms, and its marks are the means around their 10% and 90% points. Its count includes its share of the bonds, so a formally empty shell has one too.", "What a shell has below the lowest energy that is counted, as in the 2s bands of N, O and F, is left out, so its count can be short.", "Energies are from the valence-band top, and states are counted down to −12 eV. A shell may have gaps between its marks, so its centre is a mean and needn't be a level. Weight in a distant band can pull a mark far out, and the centre too.", "The U lowers the filled states of the shell that it acts on and raises the empty ones, so these figures depend on its size.", "The shares of the highest filled and the lowest empty state are means over any states that are degenerate with them. Those within 0.3 eV can differ, since a flatter band nearby can outweigh that state.", "The rest of the states lies in shells that aren't named, such as most elements' outer s, or in no orbital, as between the atoms. Most metals' empty p shells aren't projected on, so their neighbours' counts and shares take in part of that weight.", "The d shell of Sc is wide enough to take in part of the neighbours' states, so its weight in the filled states can be too high.", "The remaining notes are on the crystal's structure and ground state.", "In our tests on oxides, the gap in r²SCAN with a U missed measured ones by 0.5 eV on average, and was about as often too wide as too narrow.", "r²SCAN+U can choose the wrong magnetic order, or give one to a crystal that really has none.", "With a U, an order of the d orbitals can distort a crystal far more than it really does."], "caution": "The crystal's structure or ground state is in some doubt; see the notes after the results.", "structure": {"cell": {"a": 5.232, "b": 5.249, "c": 5.595, "alpha": 117.37, "beta": 90.07, "gamma": 119.6}, "sites": [["Sc", "1a", 0, 0, 0], ["Zr", "1a", 0.5035, 0.9995, 0.5025], ["V", "1a", 0.2998, 0.5914, 0.8908], ["V", "1a", 0.7981, 0.5865, 0.3855], ["O", "1a", 0.0971, 0.7743, 0.1735], ["O", "1a", 0.1957, 0.7675, 0.6839], ["O", "1a", 0.3942, 0.4868, 0.1753], ["O", "1a", 0.5782, 0.4821, 0.6854], ["O", "1a", 0.6903, 0.0815, 0.181], ["O", "1a", 0.9031, 0.0932, 0.6814]], "relaxed_in": "r²SCAN+U (U = 1 eV on V)", "starting_structure": "a calculated one from the Alexandria database"}, "values": {"filled_shells": {"Sc 3d": {"electrons_per_atom": 1.2, "centre_eV": -5.25, "lower_mark_eV": -6.7, "upper_mark_eV": -2.7}, "Zr 4d": {"electrons_per_atom": 1.8, "centre_eV": -5.8, "lower_mark_eV": -6.9, "upper_mark_eV": -3.1}, "V 3d": {"electrons_per_atom": 3.3, "centre_eV": -2.09, "lower_mark_eV": -6.1, "upper_mark_eV": -0.1}, "O 2p": {"electrons_per_atom": 5.0, "centre_eV": -4.91, "lower_mark_eV": -6.6, "upper_mark_eV": -3.5}}, "shares_within_0.3_eV_of_the_valence_band_top_percent": {"V 3d": 84, "O 2p": 11, "Zr 4d": 2, "Sc 3d": 2, "the rest": 1}, "shares_within_0.3_eV_of_the_conduction_band_bottom_percent": {"V 3d": 82, "O 2p": 11, "Zr 4d": 3, "Sc 3d": 2, "the rest": 2}, "shares_of_the_highest_filled_state_percent": {"V 3d": 83, "O 2p": 13, "Zr 4d": 2, "Sc 3d": 1, "the rest": 1}, "shares_of_the_lowest_empty_state_percent": {"V 3d": 81, "O 2p": 12, "Zr 4d": 3, "Sc 3d": 2, "the rest": 2}}, "ground_state": {"method": "r²SCAN+U", "program": "our DFT code", "energy_above_hull_meV_per_atom": 38, "magnetic_order": "antiferromagnetic"}, "notes_on_the_results": {"notes": ["The remaining notes are on the crystal's structure and ground state.", "The crystal's relaxation began in space group R3 with 10 atoms in the primitive cell, and didn't keep that symmetry.", "Against the structure on which the magnetic orders were first compared, the lowest one's relaxation strains the crystal by up to 1.0%.", "The electrons with a U may settle in several states, and this is the lowest that a search found in this cell."]}, "run_times": {"this_property": ["Our DFT code, r²SCAN+U single point with density of states (20 atoms, 168 k-points, 1,008-point k-mesh for the density of states, spin-polarised): 3.6 min on 16 vCPUs (AMD EPYC)."]}}